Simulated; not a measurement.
{"formula": "TiFe4Al", "space_group": "F-43m", "property": "orbital make-up of the electronic states", "method": {"name": "r²SCAN, with Löwdin's projections of the states", "program": "our DFT code", "known_error": "In our tests on 61 crystals, our DFT code and VASP agreed within 0.05 eV on a centre and 1 point on a share nine times in ten, but another choice of orbitals often changes a share by 10 to 60% of itself, and typically moves a centre by 0.1 eV, or by 0.3 for an early metal's d and 0.7 for a metal's p."}, "notes": ["Our DFT code projects the states on free atoms' orbitals, made orthogonal by Löwdin's method, and our own script averages over energy, so counts and shares are approximate.", "A shell's centre is the mean energy of the middle 80% of its filled states, over all its element's atoms, and its marks are the means around their 10% and 90% points. Its count includes its share of the bonds, so a formally empty shell has one too.", "Energies are from the Fermi level, and states are counted down to −12 eV, or −17 for Ti 3d and Al 3p. A shell may have gaps between its marks, so its centre is a mean and needn't be a level. Weight in a distant band can pull a mark far out, and the centre too.", "Densities of states are of both spins, and are converged to about 5%, except beside narrow peaks and in dips. Those at the Fermi level are averaged over about 0.1 eV, so beside a steep edge they take in its tail.", "The rest of the states lies in shells that aren't named, such as most elements' outer s, or in no orbital, as between the atoms. Most metals' empty p shells aren't projected on, so their neighbours' counts and shares take in part of that weight.", "The remaining notes are on the crystal's structure and ground state.", "r²SCAN puts the magnetic metals Cr, Fe and Co too low in energy beside many of their compounds, so one that has been made can seem unstable, most of all where that element is among its competing phases.", "r²SCAN can give a metal moments that are too large, or that the real one lacks, and can choose the wrong order."], "values": {"filled_shells": {"Ti 3d": {"electrons_per_atom": 3.0, "centre_eV": -1.85, "lower_mark_eV": -4.3, "upper_mark_eV": -0.4}, "Fe 3d": {"electrons_per_atom": 6.8, "centre_eV": -2.41, "lower_mark_eV": -4.3, "upper_mark_eV": -0.8}, "Al 3p": {"electrons_per_atom": 2.6, "centre_eV": -3.59, "lower_mark_eV": -5.8, "upper_mark_eV": -1.2}}, "states_at_the_fermi_level_per_eV_per_atom": 0.4, "mean_states_per_eV_per_atom_in_ranges_from_the_fermi_level": {"−1.5 to 0 eV": 1.18, "−0.3 to 0 eV": 0.49, "0 to 0.3 eV": 0.45, "0 to 1.5 eV": 0.63}, "shares_at_the_fermi_level_percent": {"Fe 3d": 59, "Al 3p": 11, "Ti 3d": 11, "the rest": 18}, "states_at_the_fermi_level_per_eV_per_atom_of_its_element": {"Ti 3d": 0.27, "Fe 3d": 0.35, "Al 3p": 0.27}}, "structure": {"cell": {"a": 6.74}, "sites": [["Ti", "4a", 0, 0, 0], ["Fe", "16e", 0.6242, 0.6242, 0.6242], ["Al", "4c", 0.25, 0.25, 0.25]], "relaxed_in": "r²SCAN", "starting_structure": "a calculated one from the Alexandria database"}, "ground_state": {"method": "r²SCAN", "program": "our DFT code", "energy_above_hull_meV_per_atom": 27, "magnetic_order": "ferrimagnetic"}, "notes_on_the_results": {"notes": ["Within 1.5 eV of the Fermi level the density of states, per eV and atom and averaged over about 0.1 eV, is highest (2.05) at −1.40 eV. It stays above half of that from −2.88 to −0.83 eV, which reaches beyond those 1.5 eV. Within 1.5 eV of the Fermi level it is lowest (0.39) at −0.05 eV."]}, "run_times": {"this_property": ["Our DFT code, r²SCAN single point with density of states (6 atoms, 9×9×9 k-mesh, 17×17×17 k-mesh for the density of states, spin-polarised): 62 s on 4 vCPUs (AMD EPYC)."]}}